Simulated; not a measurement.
{"title": "Ligand's substitution by a radical, on hydroxylated bixbyite In₂O₃(111), with 3.4 bridging OH per nm²: first InMe₃ binds at O–H and loses Me as CH₄; and in this step the radical O replaces the grafted group's Me, which leaves as a radical", "sort": "ligand's substitution by a radical", "process": "Steps of this sort occur in a plasma's half-cycle of atomic layer deposition. These molecules and this surface are one of many combinations that were calculated for comparison, and need not be a working process.", "equation": "O–InMe₂* + O → O–InOMe* + Me", "notation": "A star marks what is bound to the surface. The atoms before a grafted atom count the surface's hydrogens that its ligands have taken, and it may be bonded to more. Me is methyl.", "surface": "hydroxylated bixbyite In₂O₃(111), with 3.4 bridging OH per nm², carrying the product of O–H* + InMe₃ → O–InMe₂* + CH₄. Its In atom is bonded to one O and one OH of the face's own", "molecules": ["InMe₃, trimethylindium (TMIn)", "O, oxygen atom"], "series": [{"series": "on several surfaces: first InMe₃ binds at X–H and loses Me as CH₄; and in this step the radical O replaces the grafted group's Me, which leaves as a radical", "what_changes": "the surface", "here": "hydroxylated bixbyite In₂O₃(111), with 3.4 bridging OH per nm²"}, {"series": "on hydroxylated bixbyite In₂O₃(111), with 3.4 bridging OH per nm²: first InMe₃ binds at O–H and loses Me as CH₄; and in this step the radical R replaces the grafted group's Me, which leaves as a radical", "what_changes": "the radical R", "here": "O"}], "method": {"slab": "The slab was cut from the bulk crystal, with 3 trilayers, of which the lowest is held. Water was split on it, at places that were sought with the learned potential PET-MAD and ranked in r²SCAN+rVV10. Its back has the same ending, which is held too. The cell has r²SCAN+rVV10's own lattice constants. For this record DFT relaxed all but the 49 held atoms of the slab's 146 (In₄₉C₂H₁₇O₇₈), in a periodic cell of 14.32 by 14.32 Å at 120° (1.78 nm²) that is 27.5 Å high.", "dft": "Plane-wave PAW DFT in our DFT code, with a cutoff of 540 eV (around which the plane waves fade out), the Γ point alone, Gaussian smearing of 0.01 eV and a dipole correction. Each gas is one molecule in a box, at the same cutoff. Structures were converged on r²SCAN+rVV10's own forces, to 0.03 eV/Å unless a doubt says otherwise, by our optimiser, in which a learned potential only chooses the next point. Each energy is then a single point with a search for lower electronic states, magnetic ones included. The values in HSE06-D3(BJ), rev-vdW-DF2, RPBE and ωB97M-V are such single points on r²SCAN+rVV10's structures, and not those methods' own minima or saddles. RPBE has no dispersion term, so can put a state that dispersion binds, as it does a large adsorbed molecule, far too high.", "search": "The radical was set down by rule at the 2 most open sites, and the path was sought in DFT from there. A wider search, with a learned potential, gave no path that DFT followed without other bonds changing. Another path, or another reaction altogether, may exist.", "zero_point_terms": "They are harmonic, from the vibrations of 13 atoms at and around the reacting bonds, with all the others held. Each is for r²SCAN+rVV10's own states, and needn't suit a method whose value is between others.", "warnings": "The optimiser's points go through the program's interface for dynamics, which can warn of a trajectory's energy whenever the search jumps to an unrelated structure. A real change of electronic state at a given structure shows against its single point, and is then listed as a doubt."}, "known_errors": ["This sort of step hasn't been checked against measurements. Where 17 of our saddles' energies from the gas were set against experiments, mostly for small molecules on silicon and metals, r²SCAN+rVV10 was off by 0.38 eV on average (70% of their mean size), and too low in 16. On the same structures the error was 0.30 eV (55%) in rev-vdW-DF2, 0.28 eV (51%) in RPBE.", "On our structures, mostly of non-metals, VASP's single points repeated 133 of r²SCAN+rVV10's barriers to 0.008 eV on average (1% of their mean size), and 159 reaction energies to 0.012 eV (1%). A finer k-mesh moved such values by under 0.01 eV on average (under 1%), and by 0.17 eV at most.", "Energies are electronic ones, extrapolated to no smearing, with no zero-point, thermal or entropy terms and no spin–orbit coupling. They hold for this slab and coverage, and the slab's size wasn't varied for this case."], "reacting_bonds": {"site_and_mechanism": "at the grafted In", "bonds_to_form": ["In138–O147"], "bonds_to_break": ["In138–C143"]}, "outcome": "No barrier was found along this path. DFT followed it downhill to the reacted state. It starts 0.11 eV below the reactants apart, with the gas's nearest atom 3.1 Å from one of the surface's. That took a rough scan of the bonds' lengths out of a shallow minimum, which rose by no more than 0.03 eV. The path's largest rise is from the path's end to the products apart.", "values": [{"quantity": "barrier from the path's start to its end", "definition": "No saddle was found, in r²SCAN+rVV10. The other methods didn't test that.", "eV": {"r²SCAN+rVV10": 0.0}}, {"quantity": "largest rise", "definition": "Each method's own largest rise from one state to a later one, between the reactants and the products, among the states that it calculated. In r²SCAN+rVV10 it's from the path's end to the products apart.", "eV": {"r²SCAN+rVV10": 0.35, "HSE06-D3(BJ)": 0.3, "rev-vdW-DF2": 0.34, "RPBE": 0.0, "ωB97M-V": 0.29}, "agreement": "The slab's 4 methods with dispersion span 0.06 eV, or 17% of r²SCAN+rVV10's value.", "zero_point_term_to_add_eV": {"r²SCAN+rVV10": -0.08}}, {"quantity": "reaction energy", "definition": "The energy of the products apart less that of the reactants apart. It's negative where the step releases energy. The surface after was relaxed from this path's end, and may not be in its lowest form.", "eV": {"r²SCAN+rVV10": -0.65, "HSE06-D3(BJ)": -0.32, "rev-vdW-DF2": -0.6, "RPBE": -0.73, "ωB97M-V": -0.3}, "agreement": "The slab's 4 methods with dispersion agree on the sign, and span 0.35 eV, or 54% of r²SCAN+rVV10's value. RPBE, without dispersion, has the same sign as r²SCAN+rVV10.", "zero_point_term_to_add_eV": {"r²SCAN+rVV10": -0.11}}, {"quantity": "reaction energy before anything leaves", "definition": "The energy of the path's end less that of the reactants apart.", "eV": {"r²SCAN+rVV10": -1.0, "HSE06-D3(BJ)": -0.62, "rev-vdW-DF2": -0.94, "RPBE": -0.67, "ωB97M-V": -0.59}, "agreement": "The slab's 4 methods with dispersion agree on the sign, and span 0.41 eV, or 41% of r²SCAN+rVV10's value. RPBE, without dispersion, has the same sign as r²SCAN+rVV10.", "zero_point_term_to_add_eV": {"r²SCAN+rVV10": -0.03}}, {"quantity": "desorption energy of what leaves", "definition": "The energy of the products apart less that of the path's end. It includes the surface's relaxation afterwards, and no barrier to it was searched for.", "eV": {"r²SCAN+rVV10": 0.35, "HSE06-D3(BJ)": 0.3, "rev-vdW-DF2": 0.34, "RPBE": -0.06, "ωB97M-V": 0.29}, "agreement": "The slab's 4 methods with dispersion agree on the sign, and span 0.06 eV, or 17% of r²SCAN+rVV10's value. RPBE, without dispersion, has the opposite sign to r²SCAN+rVV10.", "zero_point_term_to_add_eV": {"r²SCAN+rVV10": -0.08}}], "notes": ["A separate search over sites and conformers found no product of this equation alone that lies more than 0.05 eV below this path's."], "states": {"about": "All of these are r²SCAN+rVV10's, unless a key names another method. An atom's number is its place in the cell, and a bonded neighbour is any atom within about 1.3 times the sum of the covalent radii, which at a saddle can be a mere contact. Energies count from the surface before the step, with any arriving gas far away. Stiff vibrations are the harmonic ones above 1300 cm⁻¹, of the atoms around the reacting bonds alone. Atoms' moments are Hirshfeld's. A slab's gap and edges are those of the whole thin slab at its k-points, surface states and underside included, so they aren't the material's own. Where a molecule has no bound empty level, its LUMO is a state of its box. The dipole is the whole cell's, and is positive where its positive end is on top.", "in_order": [{"state": "the surface before the step", "is": "a minimum", "lengths_Å": {"In138–C143": 2.14}, "bonded_neighbours_Å": {"In138": "C143 2.14, C139 2.17, O128 2.15, O130 2.20", "C143": "H145 1.09, H146 1.09, H144 1.09, In138 2.14"}, "bader_charges_e": {"In138": 1.44, "C143": -0.39}, "gap_eV": {"r²SCAN+rVV10": 1.73, "HSE06-D3(BJ)": 2.67}, "band_edges_from_the_vacuum_eV": {"r²SCAN+rVV10": {"highest_filled": -5.96, "lowest_empty": -4.22}, "HSE06-D3(BJ)": {"highest_filled": -6.6, "lowest_empty": -3.93}}, "dipole_e_Å": -0.22}, {"state": "the arriving gas", "is": "an atom of O", "bonded_neighbours_Å": {"O147": "none"}, "bader_charges_e": {"O147": 0.0}, "moments_muB": {"molecule": 2.0, "O147": 2.0}}, {"state": "the path's start", "is": "no minimum, but the point from which DFT's free relaxation began, as a rule placed it", "energy_eV": -0.11, "lengths_Å": {"In138–O147": 3.36, "In138–C143": 2.15}}, {"state": "the path's end", "is": "a minimum", "energy_eV": -1.0, "lengths_Å": {"In138–O147": 2.03, "In138–C143": 2.77}, "bonded_neighbours_Å": {"In138": "O147 2.03, O128 2.12, O130 2.20, C139 2.16", "C143": "H146 1.08, H145 1.08, H144 1.09", "O147": "In138 2.03"}, "bader_charges_e": {"In138": 1.62, "C143": -0.18, "O147": -0.65}, "moments_muB": {"cell": 2.0, "O147": 1.0, "C143": 0.68}, "gap_eV": {"r²SCAN+rVV10": 1.54, "HSE06-D3(BJ)": 2.44}, "dipole_e_Å": -0.31}, {"state": "the surface after the step", "is": "a minimum", "lengths_Å": {"In138–O147": 2.02}, "stiff_vibrations_per_cm": [1456, 1461, 3033, 3120, 3143, 3802], "bonded_neighbours_Å": {"In138": "O147 2.02, O128 2.11, O130 2.16, C139 2.15", "O147": "In138 2.02"}, "bader_charges_e": {"In138": 1.62, "O147": -0.67}, "moments_muB": {"cell": 1.0, "O147": 0.93}, "gap_eV": {"r²SCAN+rVV10": 1.56, "HSE06-D3(BJ)": 2.65}, "band_edges_from_the_vacuum_eV": {"r²SCAN+rVV10": {"highest_filled": -5.94, "lowest_empty": -4.38}, "HSE06-D3(BJ)": {"highest_filled": -6.71, "lowest_empty": -4.05}}, "dipole_e_Å": -0.34}, {"state": "the leaving gas", "is": "a molecule of CH₃", "stiff_vibrations_per_cm": [1401, 1403, 3117, 3295, 3296], "bonded_neighbours_Å": {"C143": "H144 1.08, H146 1.08, H145 1.08"}, "bader_charges_e": {"C143": -0.1}, "moments_muB": {"molecule": 1.0, "C143": 0.82}, "homo_lumo_gap_eV": {"r²SCAN+rVV10": 3.84, "HSE06-D3(BJ)": 4.4}}]}, "structures": {"about": "Positions in Å of the reacting groups and the atoms that hold them, with the vacuum along +z. The slab is periodic in its plane, so two bonded atoms may be printed a cell apart. The minima and saddles are r²SCAN+rVV10's.", "the path's start": "O128 -8.80 11.40 15.33; O130 -11.37 12.02 16.35; In138 -9.52 11.41 17.37; C139 -8.73 13.26 18.15; C143 -9.78 9.35 17.93; H144 -10.32 8.85 17.12; H145 -8.80 8.89 18.04; H146 -10.33 9.25 18.87; O147 -11.81 11.85 19.80", "the path's end": "O128 -8.78 11.37 15.32; O130 -11.35 12.05 16.32; In138 -9.55 11.22 17.29; C139 -8.86 12.85 18.53; C143 -7.35 9.70 18.00; H144 -7.38 9.16 17.06; H145 -6.65 10.51 18.17; H146 -7.82 9.24 18.87; O147 -10.26 9.33 17.50"}, "run_times": ["search for the lowest product with the learned potential PET-MAD and D3(BJ), 2 runs (147 to 151 atoms): 547 to 734 s each on 16 vCPUs (AMD EPYC).", "first guesses at the step's saddles with the learned potential PET-MAD and D3(BJ) (151 atoms): 500 s on 16 vCPUs (AMD EPYC).", "relaxations with a learned potential, and not DFT (146 atoms): 37 s on one shared H100.", "checks of the proposed structures with the learned potential PET-MAD and D3(BJ) (151 atoms): 56 s on 8 vCPUs (AMD EPYC).", "r²SCAN+rVV10 relaxation in our DFT code, with the learned potential PET-MAD choosing the steps, 9 runs (138 to 146 atoms): 46 to 953 s each on 16 vCPUs (AMD EPYC, Intel Xeon).", "r²SCAN+rVV10 single point in our DFT code, with a search for lower electronic states, 11 runs (138 to 147 atoms): 71 to 2,503 s each on 16 vCPUs (AMD EPYC, Intel Xeon, Intel Xeon 6975P-C).", "r²SCAN+rVV10 relaxation of a molecule in our DFT code, with the learned potential PET-MAD choosing the steps, 3 runs (1 to 13 atoms): 21 to 32 s each on 8 vCPUs (AMD EPYC).", "r²SCAN+rVV10 single point of a molecule in our DFT code, with a search for lower electronic states, 3 runs (1 to 13 atoms): 23 to 29 s each on 8 vCPUs (AMD EPYC, AMD EPYC 9755).", "search for the step's paths with the learned potential PET-MAD and D3(BJ) (147 atoms): 1,932 s on 16 vCPUs (Intel Xeon).", "rev-vdW-DF2 single point of a molecule in our DFT code, with a search for lower electronic states, 2 runs (1 to 4 atoms): 21 to 25 s each on 8 vCPUs (AMD EPYC).", "RPBE single point of a molecule in our DFT code, with a search for lower electronic states, 2 runs (1 to 4 atoms): 10 to 17 s each on 8 vCPUs (AMD EPYC).", "HSE06-D3(BJ) single point of a molecule in our DFT code, with a search for lower electronic states, 2 runs (1 to 4 atoms): 10 to 20 s each on 8 vCPUs (AMD EPYC).", "ωB97M-V single point of a molecule in our DFT code, with a search for lower electronic states, 2 runs (1 to 4 atoms): 20 to 47 s each on 8 vCPUs (AMD EPYC).", "rev-vdW-DF2 single point in our DFT code, with a search for lower electronic states, 2 runs (143 to 146 atoms): 90 to 97 s each on 16 vCPUs (AMD EPYC).", "RPBE single point in our DFT code, with a search for lower electronic states, 2 runs (143 to 146 atoms): 64 to 80 s each on 16 vCPUs (AMD EPYC).", "HSE06-D3(BJ) single point in our DFT code, with a search for lower electronic states (146 atoms): 19 s on one H200.", "ωB97M-V single point in our DFT code, with a search for lower electronic states (146 atoms): 35 s on one H200.", "HSE06-D3(BJ) single point in our DFT code, with a search for lower electronic states (143 atoms): 380 s on 32 vCPUs (AMD EPYC).", "ωB97M-V single point in our DFT code, with a search for lower electronic states (143 atoms): 1,701 s on 32 vCPUs (Intel Xeon).", "r²SCAN+rVV10 force constants by finite differences in our DFT code, 4 runs (143 to 147 atoms): 974 to 3,273 s each on 16 vCPUs (AMD EPYC, Intel Xeon, Intel Xeon 6975P-C).", "r²SCAN+rVV10 force constants by finite differences in our DFT code, 2 runs (1 to 4 atoms): 32 to 139 s each on 8 vCPUs (AMD EPYC).", "r²SCAN+rVV10 search for saddles and their ends in our DFT code, with the learned potential PET-MAD choosing the steps (147 atoms): 21,252 s on 16 vCPUs (Intel Xeon).", "rev-vdW-DF2 single points on 2 structures in our DFT code, with a search for lower electronic states (147 atoms): 563 s on 16 vCPUs (Intel Xeon 6975P-C).", "RPBE single points on 2 structures in our DFT code, with a search for lower electronic states (147 atoms): 935 s on 16 vCPUs (Intel Xeon).", "HSE06-D3(BJ) single points on 2 structures in our DFT code, with a search for lower electronic states (147 atoms): 88 s on one H100.", "ωB97M-V single points on 2 structures in our DFT code, with a search for lower electronic states (147 atoms): 172 s on one H100."]}